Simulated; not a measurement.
{"formula": "Se", "space_group": "P3_221", "property": "formation and cohesive energy", "units": {"cohesive energy": "eV per atom"}, "notes": ["The measured volume is a single paper's, mostly at room temperature, and other papers' can differ from it by 1 or 2%.", "These energies are for 0 K, without zero-point motion, and without spin–orbit coupling unless their method names it.", "The starting structure is a measured one from the Crystallography Open Database, with 3 atoms in the primitive cell.", "A method without structure_from relaxed the crystal itself. Its time sums all of its runs on this crystal, with any search of magnetic orders. A method with structure_from starts from that ground state, whose runs its time leaves out, and so does one with relaxed_again_from, which then relaxes the crystal by its own method. Runs on elements and free atoms, which many crystals share, are mostly left out too. Machines differ, so like runs' times can differ severalfold. K-points are counted before symmetry."], "calculated": {"meta-GGAs": [{"method": "r²SCAN", "program": "dft", "values": {"cohesive energy": 2.53}, "volume_above_measured_percent": 8.0, "vCPU_hours": 0.07, "longest_run": "r²SCAN relaxation (3 atoms, 5×5×5 k-mesh, 7 steps): 17 s on 4 vCPUs (Intel Xeon)"}, {"method": "r²SCAN+rVV10", "program": "dft", "values": {"cohesive energy": 2.7}, "volume_above_measured_percent": -0.9, "vCPU_hours": 0.16, "longest_run": "r²SCAN+rVV10 relaxation (3 atoms, 5×5×5 k-mesh, 8 steps): 41 s on 4 vCPUs (Intel Xeon)"}]}}